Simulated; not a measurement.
{"formula": "ZrSnSe4", "space_group": "Cmc2_1", "property": "refractive index and optical absorption", "method": {"name": "r²SCAN+rVV10 by independent particles, moved to HSE06's gap, without excitons, local fields, phonons or spin–orbit coupling", "program": "dft", "known_error": "In our tests on 54 crystals with direct gaps over 1.2 eV, it missed the refractive index measured below the gap by 3% on average, while Abbe numbers were about a quarter too high, and absorption near the edge was often only half the measured."}, "notes": ["Local fields would lower the index and the absorption most for light polarised perpendicular to its layers. In our tests on four layered semiconductors, that index less the one within the layers was 0.2 to 0.6 too high, so a large birefringence may be half the real one, and a small one many times too small or of the wrong sign.", "The onsets share the error of HSE06's gap. In our tests on 150 semiconductors to which it gave 1 to 4 eV, HSE06 missed the measured gap by 0.3 eV on average, and was up to about 1 eV too narrow in ionic ones.", "Coordinates of k are in the reciprocal axes of the conventional cell."], "caution": "The crystal's structure or ground state is in some doubt; see the notes after the results.", "structure": {"cell": {"a": 3.811, "b": 15.375, "c": 10.879}, "sites": [["Zr", "4a", 0, 0.1478, 0], ["Sn", "4a", 0, 0.2817, 0.2004], ["Se", "4a", 0, 0.1058, 0.7437], ["Se", "4a", 0, 0.2304, 0.4333], ["Se", "4a", 0, 0.4049, 0.6703], ["Se", "4a", 0, 0.4818, 0.4831]], "relaxed_in": "r²SCAN+rVV10", "starting_structure": "a calculated one from the Alexandria database"}, "values": {"refractive_index_at_long_wavelengths": 3.02, "electronic_permittivity": 9.14, "refractive_index_at_589_nm": 3.54, "refractive_index_at_589_nm_by_polarisation": {"along a": 3.73, "along b": 3.12, "along c": 3.75}, "birefringence_at_long_wavelengths": 0.335, "birefringence_at_589_nm": 0.628, "abbe_number": null, "onset_of_direct_absorption_at_1_per_μm_eV": 1.51, "onset_above_band_gap_eV": 0.48, "onset_of_direct_absorption_at_10_per_μm_eV": 2.1, "direct_absorption_at_589_nm_per_μm": 10, "efficiency_of_an_ideal_solar_cell_0.5_μm_thick_by_direct_absorption_percent": 19.7}, "ground_state": {"method": "r²SCAN+rVV10", "program": "dft", "energy_above_hull_meV_per_atom": 49, "magnetic_order": "none"}, "notes_on_the_results": {"notes": ["Every transition is moved up by 0.38 eV, which makes the least direct gap 1.07 eV, as in HSE06. The band gap in HSE06 is 1.03 eV, and without phonons nothing is absorbed between the two.", "The transition across r²SCAN+rVV10's least direct gap, at the zone-boundary point k = (0, 1, 0), is weak: its Kane energy 2|p|²/m is 0.01 eV, as a mean over polarisations (0.00 along a, 0.04 along b and 0.00 along c). The first transition at that point whose mean Kane energy is 1 eV or more lies 0.89 eV higher.", "Direct absorption that is under 1 per μm, but can still matter in a thick piece, begins at the least direct gap of 1.07 eV.", "Some polarisation reaches 1 per μm at 1.45 eV, and at 1.65 eV all of them do, a spread of 0.20 eV. By axis, it is first reached at 1.65 eV along a, 1.59 eV along b and 1.45 eV along c.", "Up to 8 eV, the mean ε₂, smoothed by 0.1 eV, has peaks of 12 at 3.9 eV and 12 at 5.7 eV.", "Light of 589 nm lies above the direct gap, so the index there is the real part of a complex one, which we haven't tested and which can change fast with the wavelength. The mean index doesn't rise from 656 nm to 486, where it is 3.47 and 3.41, so it has no Abbe number.", "Sunlight (AM1.5G) offers 46.6 mA/cm² above the band gap of 1.03 eV, of which a film 500 nm thick on a mirror, with no reflection at its front, absorbs 29.5. With only the radiative loss of a perfect absorber with that gap, a film's efficiency would be 19.7%.", "The remaining notes are on the crystal's structure and ground state.", "At its size, the gap in r²SCAN+rVV10 is typically 20 to 40% too narrow, by our tests, and can be under half the real one."]}, "run_times": {"this_property": ["HSE06 single point with band energies (12 atoms, 81 k-points, bands at 4 k-points): 81 s on 16 vCPUs (AMD EPYC).", "r²SCAN+rVV10 single point with independent-particle optics (12 atoms, 120 k-points, 60-point k-mesh for the optics, 158 bands, k·p interpolation between the k-points): 88 s on 4 vCPUs (AMD EPYC).", "r²SCAN+rVV10 single point with independent-particle optics (12 atoms, 120 k-points, 1 k-point for the optics, 29 empty bands): 70 s on 4 vCPUs (AMD EPYC).", "Together these used 32 vCPU-minutes."]}}